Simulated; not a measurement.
{"formula": "CsAgF3", "space_group": "I4/mcm", "property": "magnetic ground state among collinear orders", "method": {"name": "r²SCAN", "program": "dft", "known_error": "On insulators without a U in our tests, it told rightly whether a magnet has a net moment or is an antiferromagnet in 124 of 135, missed measured ordered moments by 0.4 μB on average, and gave an order to 9 of 22 that really have none. Its competing phases and elements may have used one too. Put on one zero, their energies agreed within 0.13 meV per atom in nine of ten, but about one magnetic run in fifty ended in another state."}, "notes": ["The moments are spins alone, and a site's is that within a sphere whose radius is about 0.4 of its atom's shortest bond.", "A label such as F2 counts that element's sites, in the structure's order."], "caution": "Some of these results are doubtful; see the notes after them.", "values": {"magnetic_order": "antiferromagnetic", "kind_of_order_is_decided_in_this_method": true, "net_moment_μB_per_formula_unit": 0.0, "site_moments_μB": {"Ag": [0.42, -0.42], "F2": [0.1, -0.1]}, "list_of_orders": [{"order": "the ground state's order (spins opposed in all of the Ag–Ag pairs at 4.34 Å and none at 4.51 Å)", "energy_meV_per_magnetic_atom": -16.5}, {"order": "spins opposed in all of the Ag–Ag pairs at 4.34 Å and half at 4.51 Å", "energy_meV_per_magnetic_atom": -7.3}, {"order": "no moments", "energy_meV_per_magnetic_atom": 0}]}, "structure": {"cell": {"a": 6.451, "c": 8.585}, "sites": [["Cs", "4a", 0, 0, 0.25], ["Ag", "4d", 0, 0.5, 0], ["F", "4b", 0, 0.5, 0.25], ["F", "8h", 0.2279, 0.7279, 0]], "relaxed_in": "r²SCAN", "starting_structure": "a measured one from the Crystallography Open Database"}, "ground_state": {"method": "r²SCAN", "program": "dft", "energy_above_hull_meV_per_atom": 0}, "notes_on_the_results": {"notes": ["By their coarse meshes of k-points, the list's energies can be several meV off.", "Spins are opposed in all of the Ag–Ag pairs at 4.29 Å and in none at 4.56 Å. The spins form alternating (001) layers, 4.3 Å apart. The pairs that F bridges at over 140° are Ag–F–Ag at 4.29 Å (180°), all opposed; and Ag–F–Ag at 4.56 Å (180°), all parallel.", "This is the lowest state found from ten collinear starts. The list's distances and energies, per Ag, are from rougher runs with fewer k-points, on the structure relaxed from parallel spins. With the two compared states relaxed and with the full k-points, this state lies 26 meV per Ag below the state without moments.", "Without a U, the gap in r²SCAN of a compound with moments on an open d shell can be several times too narrow."]}}